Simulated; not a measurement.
{"formula": "CaWO4", "space_group": "I4_1/a", "property": "the optical frequencies, with the atoms that move in each", "method": {"name": "lattice dynamics at Γ, starting from the crystal as relaxed in optB86b-vdW", "program": "VASP 6.6.1", "run_in": "optB86b-vdW", "as_run": ["VASP calculated the vibrations at Γ from displacements in optB86b-vdW, for the relaxed crystal."], "in_general": "The harmonic frequencies at the zone centre of the primitive cell are calculated in the ground state's own method and magnetic order, for a metal or an insulator. They leave out the longitudinal shift, anharmonicity and the rest of the zone, so they can't show that a crystal is stable. Against 15 or more crystals' measurements, r²SCAN's and HSE06's highest frequency was typically 2 or 3% off, more if soft. Our DFT code gives the force constants, or VASP the forces on displaced atoms, from which our own scripts take them. The scripts impose the crystal's symmetry and the acoustic sum rule, and find the modes."}, "notes": ["VASP calculated the vibrations at Γ from displacements in optB86b-vdW, for the relaxed crystal."], "structure": {"origin_choice": 2, "cell": {"a": 5.241, "c": 11.344}, "sites": [["Ca", "4a", 0, 0.25, 0.125], ["W", "4b", 0, 0.25, 0.625], ["O", "16f", 0.1548, 0.0071, 0.7115]], "relaxed_in": "optB86b-vdW", "starting_structure": "a measured one from the Crystallography Open Database"}, "values": {"lowest_optical_vibration_at_Γ_in_cm⁻¹": 80, "highest_vibration_at_Γ_without_the_longitudinal_shift_in_cm⁻¹": 901}, "notes_on_the_results": {"notes": ["Optical vibrations at Γ in cm⁻¹, each with the element that has the largest share of its kinetic energy: 80 (84% W), 116 (×2, 81% W), 137 (×2, 95% O), 171 (54% Ca), 192 (×2, 92% Ca), 198 (×2, 82% Ca), 211 (100% O), 220 (93% Ca), 231 (69% O), 263 (100% O), 273 (×2, 92% O), 298 (×2, 90% O), 322 (100% O), 325 (95% O), 388 (97% O), 396 (×2, 97% O), 425 (97% O), 432 (100% O), 772 (91% O), 780 (×2, 88% O), 787 (×2, 89% O), 824 (88% O), 896 (100% O), 901 (100% O). In a polar crystal these are the transverse frequencies.", "Each element's frequency in cm⁻¹, if one of its atoms moved in every primitive cell, all in step, with the other atoms held, as a root mean square over sites and directions: Ca 199, W 290 and O 518. The root mean square of all the frequencies at Γ, with the three acoustic ones as zero, is 447 cm⁻¹."]}, "run_times": {"this_calculation": ["VASP, optB86b-vdW forces in one displaced cell for Γ phonons, 10 runs (12 atoms, 75 k-points): 2.2 to 4.2 min each on 16 vCPUs, summing to 32 min."]}}